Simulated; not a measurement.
{"material": "amorphous As₁₆P₅Se₇₉", "family": "infrared chalcogenide glasses", "design": {"base": "Se", "second": "As", "second_percent": 16, "third": "P", "third_percent": 5, "fourth": null, "fourth_percent": 0}, "nominal_atomic_percent": {"As": 16.0, "P": 5.0, "Se": 79.0}, "method": "One cell of this glass, which learned potentials quenched from the melt and DFT then relaxed. One cell's values scatter about the glass's. The melts were cooled under a load, which was chosen to bring six trial glasses near their measured densities. So fast a quench leaves more disorder than a real glass has, and the composition may really crystallise or unmix. VASP then calculated the cells in r²SCAN+rVV10 at one k-point, without spin. A learned potential proposes how the ions follow a strain or a field, and directions in which it slides are pinned. That can leave one cell's modulus a fifth too high. The moduli are Voigt's averages, an upper bound. Neighbours are counted within 0.4 Å of the sum of their covalent radii but not across four-membered rings, and their means are over the atoms. The mean bond length averages each kind of bond's median. The formation energy is from the elements' crystals and molecules, with no correction. The electrons' responses are plain r²SCAN's. The spectrum is of independent electrons on a finer mesh, with the empty bands raised by HSE06's shift. Tauc's line is fitted where α is 100,000 to 400,000 per cm. The index is at 1550 nm, from that spectrum alone. The index leaves out the defects' absorption, below the Tauc gap or under 0.25 eV in r²SCAN. A nearly gapless cell's index can be a fifth from the others'.", "check_against_measurements": {"summary": "Against measurements on chalcogenide films and glasses, this method's mean error, and its root-mean-square error in a change, were: density 3% low and 4% (32 cases, and 1 with no value); Young's modulus 14% low and 20% (32 cases); index 7% high and 11% (18 cases); dielectric constant κ 4% high and 24% (8 cases, and 2 with no value); Tauc gap 22% low and 29% (27 cases). Over amorphous materials of all sorts, they were 1% high and 2% for 50 bond lengths, and 1% high and 13% for 53 coordination numbers. Between like materials the Tauc gap did no better than predicting no change. There were too few cases to judge dielectric constant κ. No formation energy or thermal conductivity was compared.", "properties": {"density": {"bar": "met", "least_change_taken_as_resolved": "10%"}, "Young's modulus": {"bar": "missed, with an error in a change of 20%, against a bar of 13% and 44% for predicting no change", "least_change_taken_as_resolved": "22%"}, "refractive index": {"bar": "missed, with an error in a change of 11%, against a bar of 3.5% and 22% for predicting no change", "least_change_taken_as_resolved": "13%"}, "mean bond length": {"bar": "missed, with an error in a change of 2.7% among films, against a bar of 2% and 22% for predicting no change", "least_change_taken_as_resolved": "4%"}, "mean coordination number": {"bar": "missed, with an error in a change of 13% (15% among films), against a bar of 10% and 69% for predicting no change", "least_change_taken_as_resolved": "17%"}}, "failed": {"Tauc gap, between like materials": "an error in a change of 29%, against a bar of 9% and 24% for predicting no change"}}, "atoms_in_the_cell": {"As": 15, "P": 5, "Se": 77}, "density_g_per_cm3": 4.185, "youngs_modulus_gpa": 13.495, "mean_coordination": 2.206, "mean_bond_length_angstrom": 2.369, "formation_energy_ev_per_atom": 0.024, "static_dielectric_constant": 8.973, "refractive_index": 2.69, "tauc_gap_ev": 1.681, "bulk_modulus_gpa": 11.407, "shear_modulus_gpa": 5.179, "electronic_dielectric_constant": 6.996, "hse06_gap_between_levels_at_gamma_ev": 1.913, "failures": [], "structure_from_the_learned_potential": {"cubic_cell_side_angstrom": 14.233, "positions_angstrom": {"As": [[6.298, 0.825, 5.521], [1.577, 4.593, 8.2], [7.391, 9.243, 1.614], [11.133, 0.087, 9.929], [0.039, 2.262, 9.513], [10.663, 10.2, 14.167], [0.385, 6.146, 3.439], [0.227, 11.708, 8.377], [3.475, 5.516, 1.992], [11.183, 11.686, 4.236], [12.463, 0.157, 2.443], [11.203, 11.204, 10.699], [4.921, 3.645, 6.923], [10.771, 4.059, 5.475], [7.335, 3.219, 11.196]], "P": [[1.474, 1.781, 2.72], [1.346, 9.558, 6.233], [3.541, 13.291, 3.085], [13.65, 9.973, 12.398], [2.606, 9.4, 14.21]], "Se": [[10.081, 11.259, 8.531], [8.043, 6.364, 6.175], [12.199, 5.042, 7.11], [4.436, 5.764, 13.998], [3.319, 7.799, 2.976], [8.214, 2.634, 9.04], [8.028, 10.64, 4.764], [5.387, 3.611, 14.105], [14.218, 3.938, 6.484], [9.687, 13.652, 13.48], [11.865, 2.275, 9.378], [7.44, 13.167, 13.772], [9.472, 8.284, 0.817], [2.686, 6.503, 7.197], [0.897, 5.353, 11.731], [1.563, 9.312, 12.086], [6.304, 8.841, 13.71], [1.815, 9.881, 8.448], [8.746, 0.463, 9.843], [4.363, 0.915, 10.644], [9.071, 11.84, 3.018], [6.523, 8.195, 10.138], [2.406, 3.164, 4.026], [12.704, 8.813, 14.087], [13.244, 4.119, 12.453], [11.678, 5.827, 12.623], [0.78, 0.879, 7.631], [6.085, 5.132, 8.417], [13.383, 12.064, 12.709], [10.04, 1.658, 12.835], [11.88, 8.755, 6.34], [6.708, 12.371, 11.601], [12.317, 6.228, 2.756], [8.511, 0.148, 6.275], [11.33, 9.273, 4.099], [5.257, 4.25, 10.435], [11.412, 13.1, 7.817], [11.548, 1.798, 5.76], [13.99, 7.797, 6.312], [8.783, 8.336, 9.239], [10.393, 5.548, 10.667], [10.519, 2.708, 0.682], [12.771, 9.322, 10.425], [9.564, 10.017, 11.989], [0.139, 0.45, 3.92], [12.56, 11.988, 2.295], [0.362, 6.145, 9.585], [4.442, 10.846, 5.878], [8.189, 5.491, 11.393], [6.712, 7.095, 2.571], [3.303, 13.83, 5.103], [8.586, 6.557, 3.945], [4.94, 8.855, 6.956], [5.299, 9.836, 9.134], [12.119, 3.983, 3.474], [2.686, 1.825, 11.978], [9.013, 4.484, 0.733], [1.03, 8.382, 2.813], [9.891, 0.78, 4.478], [4.481, 12.922, 11.564], [1.994, 13.33, 8.518], [8.495, 8.619, 6.998], [0.599, 0.891, 11.408], [0.087, 11.423, 5.961], [4.6, 10.447, 13.735], [1.219, 5.393, 1.241], [6.556, 11.955, 6.067], [4.008, 5.434, 5.575], [2.304, 11.418, 2.867], [13.563, 0.497, 0.355], [6.488, 0.661, 3.107], [2.959, 0.533, 1.476], [6.979, 3.629, 1.589], [0.277, 2.643, 0.946], [5.668, 12.776, 2.531], [1.68, 11.417, 0.584], [6.611, 3.244, 5.263]]}}, "structure_relaxed_by_dft": {"cubic_cell_side_angstrom": 14.293, "positions_angstrom": {"As": [[6.367, 0.774, 5.703], [1.711, 4.625, 8.094], [7.473, 9.359, 1.239], [11.248, 14.244, 9.946], [0.082, 2.223, 9.498], [10.787, 10.336, 14.053], [0.094, 6.246, 3.264], [14.04, 11.419, 8.16], [3.199, 5.478, 1.852], [11.09, 11.529, 4.345], [12.364, 0.071, 2.379], [11.653, 11.168, 10.511], [5.231, 3.719, 7.055], [10.668, 4.457, 5.926], [7.63, 3.239, 11.248]], "P": [[1.194, 1.781, 2.917], [1.207, 9.507, 5.968], [3.401, 13.398, 3.299], [13.809, 9.933, 12.553], [2.795, 9.601, 0.102]], "Se": [[10.306, 11.326, 8.422], [7.009, 7.405, 5.843], [12.296, 5.023, 7.604], [4.253, 5.882, 13.968], [3.004, 7.634, 3.076], [8.522, 2.645, 9.1], [7.558, 10.573, 4.422], [5.148, 3.702, 13.988], [14.225, 4.053, 6.522], [9.824, 13.944, 13.658], [11.964, 2.186, 9.723], [7.547, 13.5, 13.873], [9.547, 8.374, 0.513], [2.867, 6.509, 7.061], [1.213, 5.258, 11.708], [1.68, 9.375, 12.33], [6.324, 9.067, 13.419], [1.614, 9.799, 8.204], [8.874, 0.442, 9.885], [4.418, 0.604, 9.773], [8.978, 11.903, 3.136], [7.519, 7.978, 10.254], [2.124, 3.209, 4.186], [12.746, 8.848, 14.218], [13.675, 3.894, 12.346], [12.093, 5.465, 13.041], [0.635, 0.764, 7.648], [6.341, 5.347, 8.451], [13.37, 12.034, 12.737], [10.265, 1.915, 13.215], [11.786, 8.431, 6.079], [6.935, 12.607, 11.718], [12.059, 6.172, 2.623], [8.577, 14.208, 6.212], [11.217, 9.163, 3.914], [5.638, 4.441, 10.513], [11.579, 13.19, 7.712], [11.288, 2.13, 6.133], [14.01, 7.686, 6.031], [9.42, 7.795, 8.747], [10.798, 5.778, 11.079], [10.209, 2.81, 1.112], [13.097, 9.089, 10.611], [9.856, 10.249, 11.799], [14.132, 0.433, 4.06], [12.436, 11.962, 2.388], [0.636, 6.154, 9.627], [4.514, 10.915, 6.748], [8.601, 5.46, 11.716], [6.673, 7.223, 2.123], [3.138, 13.812, 5.334], [8.062, 6.539, 3.89], [5.02, 9.009, 8.056], [6.449, 9.946, 9.722], [11.894, 4.151, 3.85], [3.146, 2.133, 11.029], [8.676, 4.557, 1.056], [0.86, 8.434, 2.547], [9.937, 0.964, 4.621], [4.708, 13.087, 11.28], [1.472, 13.061, 8.55], [8.624, 8.858, 6.832], [1.071, 1.071, 11.393], [14.132, 11.322, 5.724], [4.669, 10.709, 13.696], [0.95, 5.378, 1.1], [6.576, 11.865, 6.263], [4.173, 5.305, 5.529], [2.216, 11.503, 3.001], [13.738, 0.254, 0.432], [6.321, 0.753, 3.273], [2.812, 0.631, 1.751], [6.559, 3.621, 1.567], [0.077, 2.501, 1.025], [5.516, 12.953, 2.61], [1.699, 11.518, 0.695], [6.924, 3.132, 5.448]]}}, "run_times": ["melt and quench on a learned NEP in LAMMPS, and an anneal on PET-MAD-S 1.6, 6 runs (97 to 104 atoms): 750 to 1,241 s each on 4 vCPUs (AMD EPYC, Intel Xeon).", "r²SCAN+rVV10 relaxation in VASP, 6 runs (97 to 104 atoms): 566 to 1,153 s each on 16 vCPUs (AMD EPYC, Intel Xeon).", "r²SCAN response to a field in VASP, 3 runs (97 to 104 atoms): 1,064 to 1,525 s each on 16 vCPUs (Intel Xeon).", "r²SCAN+rVV10 force constants in VASP, 3 runs (97 to 104 atoms): 357 to 991 s each on 16 vCPUs (AMD EPYC, Intel Xeon).", "r²SCAN+rVV10 elastic constants in VASP, 6 runs (97 to 104 atoms): 695 to 2,288 s each on 16 vCPUs (AMD EPYC, Intel Xeon).", "HSE06 levels in VASP, 4 runs (97 to 104 atoms): 160 to 253 s each on 16 vCPUs (AMD EPYC, Intel Xeon).", "r²SCAN optical spectrum in VASP, 4 runs (97 to 104 atoms): 452 to 949 s each on 16 vCPUs (AMD EPYC, Intel Xeon).", "r²SCAN response to a field in VASP, with no result: 137 s on 16 vCPUs (AMD EPYC)."]}